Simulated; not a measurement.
{"material": "amorphous Hf₅₃Al₄₇ oxynitride with 20% N", "nominal_atomic_percent": {"Al": 18.05, "Hf": 20.35, "N": 12.32, "O": 49.28}, "how_its_cells_were_made": "The learned potential PET-MAD-S 1.6 cooled 6 melts of about 99 atoms (starting temperature 4100 to 4500 K) at 90 to 99 K/ps, with its pressure corrected to DFT's, to 45% of their starting temperature, and then to 300 K in a few ps. VASP, in r²SCAN+rVV10 without spin, then relaxed each glass's atoms and volume at 0 K. Springs kept the hot anions from pairing. So fast a quench leaves more disorder than a real glass has, and the composition may really crystallise or unmix.", "cell": "Number 4 of 6. One cell's values scatter about the glass's.", "atoms_in_the_cell": {"Al": 17, "Hf": 21, "N": 13, "O": 48}, "structure": {"method": "A learned potential's quench, last relaxed in r²SCAN+rVV10 by our DFT code.", "cubic_cell_side_angstrom": 10.511, "positions_angstrom": {"Al": [[3.5, 7.93, 8.3], [1.37, 0.9, 1.04], [5.18, 8.77, 5.73], [2.3, 8.2, 5.18], [5.14, 7.74, 3.12], [6.29, 3.94, 6.0], [4.04, 4.77, 7.97], [9.35, 6.84, 1.82], [1.88, 7.0, 0.57], [7.11, 6.08, 3.84], [8.98, 1.38, 2.75], [4.7, 5.0, 0.9], [1.32, 5.86, 8.07], [6.84, 4.78, 9.1], [3.8, 9.2, 0.37], [6.58, 7.19, 0.8], [0.99, 2.7, 2.94]], "Hf": [[0.46, 1.77, 8.58], [9.07, 3.42, 0.89], [4.08, 2.65, 3.27], [9.27, 6.87, 9.47], [3.09, 10.03, 3.04], [7.42, 1.81, 8.29], [8.98, 3.36, 5.05], [1.64, 5.46, 3.01], [4.12, 2.04, 10.06], [9.92, 6.42, 5.32], [1.75, 3.5, 5.94], [5.98, 9.57, 8.89], [6.36, 0.32, 1.74], [1.83, 4.18, 10.39], [0.55, 0.5, 5.36], [6.94, 6.69, 6.9], [8.98, 9.44, 7.41], [2.92, 0.15, 7.23], [6.17, 1.11, 5.23], [8.17, 9.08, 3.98], [9.16, 9.9, 0.21]], "N": [[2.36, 3.73, 3.84], [5.84, 4.92, 7.54], [4.65, 0.39, 0.73], [8.75, 7.05, 3.53], [7.43, 2.47, 6.38], [5.36, 2.99, 4.74], [2.87, 5.57, 1.31], [7.72, 5.1, 5.34], [3.87, 4.1, 9.71], [8.4, 7.87, 0.59], [1.62, 9.65, 4.39], [0.08, 4.57, 5.02], [5.91, 6.24, 2.36]], "O": [[10.43, 3.19, 9.93], [1.4, 6.82, 4.63], [5.46, 8.28, 10.4], [7.25, 10.28, 10.3], [4.83, 0.68, 3.46], [2.66, 8.58, 6.86], [8.99, 5.43, 0.7], [0.79, 10.45, 7.31], [4.85, 3.29, 1.54], [0.83, 6.12, 9.8], [3.44, 4.18, 6.46], [3.88, 8.39, 2.03], [0.61, 7.05, 1.81], [7.52, 0.86, 3.68], [3.92, 9.67, 8.82], [3.97, 8.36, 4.47], [0.39, 0.43, 10.18], [8.65, 3.32, 3.01], [2.28, 2.33, 0.49], [8.19, 5.66, 8.34], [6.08, 5.68, 10.38], [8.52, 7.84, 6.06], [6.06, 7.14, 4.96], [2.24, 1.38, 2.78], [9.12, 0.8, 8.58], [4.63, 10.47, 6.2], [10.29, 1.87, 4.09], [1.41, 4.11, 8.12], [2.6, 1.54, 8.63], [2.34, 1.56, 5.81], [6.49, 8.96, 2.57], [10.45, 1.81, 1.73], [7.6, 8.1, 8.39], [0.56, 4.17, 1.86], [7.17, 10.4, 7.41], [9.18, 10.02, 2.34], [7.98, 1.6, 1.22], [0.06, 6.71, 7.26], [2.81, 7.94, 10.0], [3.04, 6.27, 8.0], [5.52, 1.35, 8.71], [2.18, 9.87, 1.21], [6.58, 9.55, 5.08], [5.24, 7.98, 7.37], [10.43, 2.39, 6.64], [9.28, 10.1, 5.45], [7.6, 3.31, 9.68], [9.93, 8.76, 9.14]]}}, "density": {"method": "The volume that VASP's r²SCAN+rVV10 gave after the learned potential's quench.", "known_error": "It was 4% from the measured density (root mean square) in 45 oxide glasses and dense films.", "g_per_cm3": 7.37}, "thermal_conductivity": {"method": "Calculated by the harmonic theory of Allen and Feldman, in r²SCAN+rVV10 without spin, by our plane-wave PAW DFT code. That relaxed the cell's atoms again at its volume, to 0.003 eV/Å, and found its force constants by perturbation theory, at 500 eV and Γ. They were interpolated to 4×4×4 wavevectors, with the long-ranged forces of the Born charges. A mode's diffusivity sums its couplings to the others by the heat flux, and we gave that sum's delta function a Gaussian's standard deviation of 1.3 meV, which is four spacings of the lower half of the modes. The modes have Bose–Einstein statistics, and the structure is frozen at every temperature. Anharmonicity, the long free paths of sound waves, any electrons' heat and a film's interfaces are left out.", "known_error": "It usually reads low, and it failed its check on films. For about 55 bulk oxide glasses at room temperature, it gave a median 0.8 of the measured value, and 0.65 to 1.1 for eight in ten. About a quarter of those were measured as diffusivities, which we multiplied by our own heat capacities. For 19 oxide and nitride films the median was 0.8 too, but that range was 0.5 to 1.6, and it predicted the changes between one laboratory's films no better than assuming none. In–Zn and In–Ga–Zn oxides read 0.45 to 0.75, and no oxide of Hf or Zr could be checked. Other temperatures are nearly unchecked, and the cold values can be much lower still, as Si₃N₄'s was at 100 K.", "at_300_k_w_per_m_k": 0.862, "along_x_y_and_z_at_300_k_w_per_m_k": [0.891, 0.811, 0.883], "by_temperature_w_per_m_k": {"100 K": 0.363, "150 K": 0.536, "200 K": 0.676, "250 K": 0.783, "300 K": 0.862, "400 K": 0.963, "500 K": 1.02, "600 K": 1.06}}, "dielectric_response": {"method": "Perturbation theory in r²SCAN+rVV10 by our DFT code, on a shifted 2×2×2 mesh, with the ions' part from the harmonic modes at Γ. One soft mode can dominate that part in a cell.", "known_error": "These weren't themselves checked against measurements. In 356 oxide cells both constants were a median 2% above those of a method in VASP, whose static constant erred by about 25% against measured oxides. That one was 1.6 to 1.8 times too high for five of nine films with much La or Zr, and only 0.4 to 0.6 of the four highest measured constants, those of Nb₂O₅, SrTa₂O₆, LaLuO₃ and a bismuth borate.", "electronic_dielectric_constant": 4.33, "static_dielectric_constant": 17.8, "mean_born_charges_e": {"Al": 2.86, "Hf": 4.73, "N": -2.79, "O": -2.33}}, "run_times": ["r²SCAN+rVV10 relaxation, perturbation theory with a field and Allen–Feldman sums in our DFT code (99 atoms): 648 s on 16 vCPUs (AMD EPYC)."]}